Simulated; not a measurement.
{"formula": "Cs2AgNdI6", "space_group": "P-3m1", "property": "band gap", "method": {"name": "HSE06, without phonons or spin–orbit coupling, but for the values that name the coupling", "program": "our DFT code", "known_error": "In our tests on 80 compounds of Cu or Ag, HSE06 missed the measured gap by 0.35 eV on average, and was usually too narrow."}, "notes": ["HSE06's band edges were sought on its k-mesh, at points where the ground state's bands lie at or near their edges, and where its own levels pointed to a narrower gap. So a place that symmetry doesn't fix is usually taken from those bands, and is only rough.", "Real 4f levels can lie within the gap, and absorb light below it.", "Coordinates of k are in the reciprocal axes of the conventional cell.", "The remaining notes are on the crystal's structure and ground state.", "Nd is calculated as trivalent, with its 4f electrons held in the core, so their moment and levels are left out. Its PAW file is pslibrary's, regenerated with an added f projector that was set by agreement with VASP.", "The ground state's values with spin–orbit coupling are our DFT code's without it, plus the changes that VASP finds in r²SCAN, since our DFT code can't add it with our PAW files that hold 4f electrons in the core."], "caution": "The crystal's structure or ground state is in some doubt; see the notes after the results.", "values": {"band_gap_eV": 3.26, "gap_type": "indirect", "valence_top_at": "near k = (0.33, 0, 0.39)", "conduction_bottom_at": "near k = (0, 0, 0.25)", "least_direct_gap_eV": 3.32, "least_direct_gap_at": "near k = (0.02, 0, 0.3)", "band_gap_with_spin_orbit_eV": 3.13, "least_direct_gap_with_spin_orbit_eV": 3.18}, "structure": {"cell": {"a": 8.401, "c": 7.026}, "sites": [["Cs", "2d", "1/3", "2/3", 0.253], ["Ag", "1a", 0, 0, 0], ["Nd", "1b", 0, 0, 0.5], ["I", "6i", 0.1733, 0.8267, 0.7557]], "relaxed_in": "r²SCAN+rVV10", "starting_structure": "a calculated one from the Alexandria database"}, "ground_state": {"method": "r²SCAN+rVV10", "program": "our DFT code", "energy_above_hull_meV_per_atom": 5, "band_gap_eV": 2.67, "band_gap_with_spin_orbit_eV": 2.54, "magnetic_order_without_4f_moments": "none"}, "notes_on_the_results": {"notes": ["The gap with spin–orbit coupling is HSE06's, less the 0.13 eV that the coupling takes from the gap in VASP's r²SCAN on this structure. That is only an estimate, and may be too wide, since VASP's band edges weren't searched for. The least direct gap with it is estimated in the same way. The coupling can't be added in our DFT code, since our PAW files with 4f electrons in the core are only scalar-relativistic.", "The remaining notes are on the crystal's structure and ground state.", "The ground state's band edges weren't searched for again with spin–orbit coupling, so its gap with that may be too wide."]}, "run_times": {"this_property": ["Our DFT code, HSE06 single point with band energies (10 atoms, 36 k-points, bands at 5 k-points): 3.1 min on 16 vCPUs (Intel Xeon)."]}}